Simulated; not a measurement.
{"step": "Rh(chd)* → Rh* + chd*", "abbreviations": {"chd": "1,3-cyclohexadiene, C6H8"}, "face": "Rh(100)", "about": "Part of a network of reactions for the thermal atomic layer deposition of Rh on itself. The slab was cut from the crystal at rev-vdW-DF2's lattice (a = 3.811 Å), and is 7.6 Å thick, with its lowest 60% of atoms held. In rev-vdW-DF2 its surface energy is 14% above that of the lowest face that was tried, (111). In rev-vdW-DF2's tests of this slab with Cl, CO and an adatom, a finer k-mesh than the energies' moved an energy of adsorption by up to 0.01 eV (0.6%), a wider cell (where the site was the same) by 0.007 eV (0.4%), and more held layers by 0.02 eV (1.1%), where the percentages are of those energies' mean size.", "method": "Plane-wave PAW DFT in our DFT code. rev-vdW-DF2 made the structures and vibrations, from starts that learned potentials proposed, and r²SCAN+rVV10, optB88-vdW and RPBE are single points on those structures. optB88-vdW is close kin to rev-vdW-DF2, so their agreement shows little, and RPBE has no dispersion, so it binds large fragments too weakly. A star marks what is adsorbed. Each fragment is alone in its cell on a clean face, where a film that grows is crowded and rough. Energies are electronic, with no zero-point energy unless they say so. The slab is Rh80, with its lowest 48 atoms held, in a cell of 1.16 nm² by 27.5 Å, with a dipole correction. Its k-mesh is 2×2 shifted for structures and 3×3 for energies, which are extrapolated from a Gaussian smearing of 0.2 eV. Each energy had a search for lower electronic states. rev-vdW-DF2's also tested for a magnet, and the other methods have spin only where it found one. Wavenumbers are with the slab held still, so by the reduced mass the stretch of a bond to one of its atoms is too low, by up to about half where that atom is much the lighter. Reactants and products are each at their lowest found, and apart, from runs that aren't among those timed here. Atoms count as bonded within 1.22 times the sum of their covalent radii plus 0.1 Å, and hollows of different stacking aren't told apart.", "search": "The learned potential PET-MAD began 64 scans, and refined the lowest, which it also tried at 24 other places. Another learned potential climbed from 32 copies of the lowest tops. A second search began from a low pose of Rh(chd)* that DFT had relaxed. DFT tried 2 of the lowest paths, and a lower one may exist. Moves between sites and conformers are taken to be faster than the step. One calculator jumped between all these structures, which is the likely cause of any warning on its trajectory's energy.", "known_errors": ["Against 15 barriers of small molecules on Ru, Rh, Ir and NiAl, derived from measurements (three are those of functionals that match molecular beams, one of them RPBE), the mean absolute error was 0.41 eV (46% of the mean size) in rev-vdW-DF2, 0.50 (55%) in r²SCAN+rVV10, 0.35 (39%) in optB88-vdW and 0.16 (18%) in RPBE. On average rev-vdW-DF2 put the 7 from the gas 0.56 eV (77%) too low, the 5 splittings on the surface 0.29 eV (31%) too low and the 3 recombinations 0.28 eV (22%) too high. In rev-vdW-DF2, 29 differences between them of over 0.2 eV (0.87 on average) were 58% off, and 86% had the right sign. So rev-vdW-DF2 missed our pass mark (0.2 eV and 25%, with differences under 50% off and 85% right in sign). RPBE met it. Trends between faces are barely tested. No measured case had a halogen, a precursor or a large ligand, or was on Mo or a silicide.", "In all 26 whole reactions that were checked against tabulated enthalpies (of metal halides, carbonyls and RuO₄), all four methods put the way from the gaseous precursor to the film too far uphill, by a mean 1.6 to 1.9 eV a molecule (47% to 57% of the mean size). Their spread doesn't show this error, and how it's shared among the steps is unknown.", "A random 162 steps were searched again on PET-MAD alone, about three times as hard and from another seed. In rev-vdW-DF2 its top was over 0.1 eV lower (about 14% of a typical barrier) in 24, and that much higher in 11. Only 10 of the lower ones were converged saddles that lead to the products, and those were at most 0.5 eV lower.", "As a test of the program alone, VASP made r²SCAN+rVV10 single points on the same structures for 1099 steps of smaller fragments without spin. Its barriers differed from our DFT code's by a mean 0.004 eV (0.6% of their mean size), and by at most 0.03."], "outcome": "The top is a saddle that was converged on DFT's forces, with a negative curvature along its mode. DFT relaxations from its two sides gave the structures before and after it. Those could stop at 0.05 eV/Å, so either may be a shelf and no true minimum. It's the highest point of a path of several stages, not all of which DFT followed. The reactants are still whole on both sides of this saddle, so it only changes how they're bound. ", "top_above_the_reactants_eV": {"rev-vdW-DF2": 1.66, "r²SCAN+rVV10": 1.77, "optB88-vdW": 1.73, "RPBE": 1.57, "range": "0.20 eV, 12% of their mean size (0.11 eV without RPBE)"}, "reaction_energy_eV": {"rev-vdW-DF2": -0.1, "r²SCAN+rVV10": -0.12, "optB88-vdW": -0.11, "RPBE": 0.01, "range": "0.13 eV, of values near zero (0.02 eV without RPBE)", "signs": "too near zero to tell"}, "rates": {"about": "By transition-state theory, at kT/h over the highest in free energy of the top and the two sides, with no tunnelling, diffusion or count of equivalent paths. Where two fragments meet, a constant is per site, and is to be multiplied by both coverages. The adsorbate's atoms vibrate harmonically on a rigid slab, with imaginary modes and those under 50 cm⁻¹ raised to that, which understates the entropy of what is loosely bound.", "°C": [200, 300, 400], "forward": {"rev-vdW-DF2_zero_point_change_to_the_top_eV": -0.12, "rev-vdW-DF2_prefactor_over_the_top_at_300_°C_per_s": "2.4e+13", "log10_rate_constant_per_s": {"rev-vdW-DF2": [-3.0, -0.1, 1.9], "r²SCAN+rVV10": [-4.2, -1.1, 1.1], "optB88-vdW": [-3.8, -0.7, 1.4], "RPBE": [-2.1, 0.6, 2.6], "range": [2.1, 1.7, 1.5], "range_without_RPBE": [1.2, 1.0, 0.8]}}, "backward": {"rev-vdW-DF2_zero_point_change_to_the_top_eV": -0.12, "rev-vdW-DF2_prefactor_over_the_top_at_300_°C_per_s": "2.1e+13", "log10_rate_constant_per_s": {"rev-vdW-DF2": [-4.2, -1.1, 1.1], "r²SCAN+rVV10": [-5.6, -2.2, 0.2], "optB88-vdW": [-5.1, -1.8, 0.5], "RPBE": [-2.1, 0.7, 2.6], "range": [3.5, 2.9, 2.4], "range_without_RPBE": [1.4, 1.1, 0.9]}}}, "in_rev-vdW-DF2": {"apart": {"Rh(chd)*": "Rh to 4 Rh; C to 1 Rh (×2)", "Rh*": "Rh to 4 Rh", "chd*": "C to 1 Rh (×4); H to 1 Rh"}, "along_the_path": {"before": {"eV_against_the_top_on_the_structures_mesh": -1.34, "parting_Rh1–C14_Å": 2.19, "bonded": "Rh to 4 Rh"}, "top": {"eV_against_the_top_on_the_structures_mesh": 0.0, "parting_Rh1–C14_Å": 2.19, "bonded": "Rh to 4 Rh; C to 1 Rh (×2)"}, "after": {"eV_against_the_top_on_the_structures_mesh": -0.84, "parting_Rh1–C14_Å": 2.06, "bonded": "Rh to 4 Rh; C to 1 Rh (×2); C to 2 Rh; H to 1 Rh"}}, "at_the_top": {"bonds_to_the_slab_Å": {"Rh1–Rh(s)": [2.56, 2.58, 2.58, 2.6], "C2–Rh(s)": [2.19], "C4–Rh(s)": [2.16]}, "own_bonds_Å": {"Rh1–C2": 2.38, "C2–H3": 1.15, "Rh1–C4": 2.43, "C2–C4": 1.49, "C4–H5": 1.15, "Rh1–C6": 2.2, "C4–C6": 1.47, "C6–C8": 1.51, "C8–C11": 1.54, "Rh1–C14": 2.19, "C2–C14": 1.46, "C11–C14": 1.51}, "bader_charge_e": -0.02, "bader_charges_e": {"Rh1": 0.18, "C2": -0.13, "C4": -0.12, "C6": -0.08, "C8": 0.05, "C11": 0.05, "C14": -0.08}, "work_function_eV": {"clean": 5.37, "with_it": 4.47}, "d_band_centre_of_the_bonded_atoms_when_clean_eV": -1.69, "largest_move_of_a_slab_atom_Å": 0.13, "wavenumbers_cm-1": "90i 37 73 100 114 144 145 169 294 304 320 357 503 524 721 742 761 808 829 868 874 882 956 968 999 1040 1085 1142 1182 1189 1210 1261 1288 1327 1349 1418 1435 2274 2360 2879 2892 2956 2975 3010 3018", "structure_Å": "Rh1 0.00 0.00 1.75; C2 2.26 0.70 2.03; H3 3.27 1.23 1.86; C4 2.29 -0.79 2.02; H5 3.31 -1.30 1.92; C6 1.28 -1.36 2.92; H7 1.10 -2.44 2.80; C8 1.17 -0.86 4.34; H9 0.22 -1.22 4.77; H10 1.97 -1.32 4.95; C11 1.24 0.67 4.39; H12 0.37 1.10 4.91; H13 2.12 1.02 4.96; C14 1.31 1.25 2.99; H15 1.15 2.33 2.93; Rh(s) 1.46 -1.38 0.11; Rh(s) 1.46 1.35 0.10; Rh(s) -1.34 -1.39 0.04; Rh(s) -1.34 1.35 0.04"}}, "run_times": ["a search for a fragment's poses with the learned potential PET-MAD (95 atoms): 695 s on 16 vCPUs (Intel Xeon).", "a search for a step's saddles with the learned potential PET-MAD, 3 runs (95 atoms): 1,768 to 6,902 s each on 16 vCPUs (AMD EPYC, Intel Xeon).", "rev-vdW-DF2 search for a saddle and its ends in our DFT code, with the learned potential PET-MAD choosing the steps, 5 runs (95 atoms): 340 to 990 s each on 16 vCPUs (AMD EPYC, Intel Xeon).", "rev-vdW-DF2 relaxation of a slab in our DFT code (80 atoms): 67 s on 16 vCPUs (Intel Xeon).", "rev-vdW-DF2 single point on a slab in our DFT code, with a search for lower electronic states, 3 runs (80 to 95 atoms): 27 to 740 s each on 16 vCPUs (AMD EPYC).", "r²SCAN+rVV10 single point on a slab in our DFT code, with a search for lower electronic states, 2 runs (80 to 95 atoms): 194 to 568 s each on 16 vCPUs (AMD EPYC, Intel Xeon).", "optB88-vdW single point on a slab in our DFT code, with a search for lower electronic states, 2 runs (80 to 95 atoms): 53 to 149 s each on 16 vCPUs (AMD EPYC, Intel Xeon).", "RPBE single point on a slab in our DFT code, with a search for lower electronic states, 2 runs (80 to 95 atoms): 59 to 84 s each on 16 vCPUs (AMD EPYC, Intel Xeon).", "searches for saddles and their ends with a learned potential, and not DFT (95 atoms): 23 s on one shared H100.", "rev-vdW-DF2 force constants of an adsorbate by finite differences in our DFT code, 3 runs (95 atoms): 782 to 1,437 s each on 16 vCPUs (AMD EPYC, Intel Xeon)."]}